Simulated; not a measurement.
{"formula": "InGaP2S8", "space_group": "P222", "property": "Pockels effect", "method": {"name": "r²SCAN perturbation theory for χ⁽²⁾, the Raman tensors and the Born charges, and r²SCAN+rVV10 finite displacements for the vibrations at Γ, in a clamped cell at 0 K and at low optical frequency", "program": "The DFT code, with our own scripts for combining those by Veithen, Gonze and Ghosez's formula", "known_error": "In our tests on ten bulk crystals with gaps over 1.5 eV in r²SCAN, a main entry was typically 16% from the measured one and 0.6 to 1.3 times it, but three or four times off against films of AlN and GaN, and other entries were rougher."}, "notes": ["r is in Voigt's notation, with x, y and z along a, b and c. Symmetry gives the entries that aren't listed, and all change sign in the inverted crystal.", "Each largest value is over all polarisations of the light and directions of the field. The field's sense, which isn't given, is the one that makes r positive, and its parts' signs follow that.", "A field E changes the refractive index n by −n³rE/2.", "The remaining notes are on the crystal's structure and ground state.", "The gap in r²SCAN+rVV10 is typically 20 to 30% too narrow, by our tests."], "caution": "The crystal's structure or ground state is in some doubt; see the notes after the results.", "values": {"largest_r_pm_per_V": 2.5, "largest_n3r_pm_per_V": 19.6, "largest_n3r_over_the_permittivity_along_the_field_pm_per_V": 3.11, "of_the_largest_r": {"light_polarised": "at θ = 45° from z and φ = 90° from x", "field": "along a", "electrons_part_pm_per_V": 0.73, "ions_part_pm_per_V": 1.77, "clamped_permittivity_along_the_field": 6.3, "vibrations_that_give_most": [{"frequency_cm-1": 91, "part_pm_per_V": 0.67, "kinetic_energy": "78% on S and 15% on In"}, {"frequency_cm-1": 37, "part_pm_per_V": 0.59, "kinetic_energy": "44% on In, 37% on S and 13% on Ga"}, {"frequency_cm-1": 64, "part_pm_per_V": 0.51, "kinetic_energy": "82% on S and 10% on P"}]}, "r_pm_per_V": {"r41": -2.5, "r52": -1.13, "r63": -0.89}, "electrons_parts_pm_per_V": {"r41": -0.73, "r52": -0.72, "r63": -0.64}, "ions_parts_pm_per_V": {"r41": -1.77, "r52": -0.42, "r63": -0.26}, "refractive_indices_for_light_polarised": {"along a": 2.066, "along b": 2.042, "along c": 1.928}}, "structure": {"cell": {"a": 5.743, "b": 6.104, "c": 9.228}, "sites": [["In", "1a", 0, 0, 0], ["Ga", "1g", 0, 0.5, 0.5], ["P", "1c", 0, 0.5, 0], ["P", "1h", 0.5, 0.5, 0.5], ["S", "4u", 0.2103, 0.2975, 0.1236], ["S", "4u", 0.278, 0.299, 0.6149]], "relaxed_in": "r²SCAN+rVV10", "starting_structure": "a calculated one, made by putting other elements into a structure from the Materials Project or the Crystallography Open Database and relaxing it with the learned potential PET-OMat"}, "ground_state": {"method": "r²SCAN+rVV10", "program": "dft", "energy_above_hull_meV_per_atom": 80, "magnetic_order": "none"}, "notes_on_the_results": {"notes": ["The electrons' response keeps r²SCAN's own gap, which is about 2.9 eV on its k-mesh, though a mesh can miss the band edges. The cell is clamped, as above its acoustic resonances, so the part that a piezoelectric strain adds is left out.", "The product n³r is largest for about the same light and field as r.", "The ratio of n³r to the clamped permittivity along the field is largest for about the same light and field as r.", "The remaining notes are on the crystal's structure and ground state.", "In a separate calculation of its elastic constants at 0 K, a strain lowered the structure's energy, so it came out mechanically unstable. These values are for it undistorted."]}, "run_times": {"this_property": ["r²SCAN DFPT Raman tensors and χ⁽²⁾ with their ground state (12 atoms, 48 k-points, further k-points of its own for the field's response): 51 s on 16 vCPUs (AMD EPYC).", "r²SCAN+rVV10 finite-difference Γ-point phonons with their ground state (12 atoms, 75 k-points): 1.7 min on 16 vCPUs (AMD EPYC).", "r²SCAN DFPT permittivity and Born charges with their ground state (12 atoms, 75 k-points, further k-points of its own for the field's response): 29 s on 4 vCPUs (Intel Xeon 6975P-C).", "Together these used 43 vCPU-minutes."]}}